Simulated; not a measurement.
{"formula": "K5AgO2S", "space_group": "P4/mmm", "property": "point defect", "of": {"defect": "O vacancy"}, "method": {"name": "DD-RSH-CAM supercell at one k-point, with the atoms held where r²SCAN+rVV10 left them after a search in PBEsol, and corrected for its size", "program": "VASP 6.6.1, with our DFT code for the band gap and the permittivities, and pydefect 0.10.1 for the correction", "known_error": "Seven anion vacancies' levels were 0.2 eV from measured ones on average."}, "notes": ["Charges from +2 to 0 were calculated, in a supercell of 54 atoms whose images lie 11.6 Å apart. There, at one mean-value k-point, away from Γ, VASP relaxed four defect structures with PBEsol, and then, with r²SCAN+rVV10, the best at each charge that the defect held. A relaxation stops, often at its first step in the second functional, once it is predicted to gain under 4 meV more in the first or 8 meV in the second, and that gain is counted. One that runs out of steps may have up to 50 meV left. The size correction (after Kumagai and Oba) uses a static permittivity of 7.2 to 8.4 by axis.", "The remaining notes are on the crystal's structure and ground state.", "r²SCAN+rVV10 puts Cu's and Ag's filled d levels too high, so such a compound's gap is typically 0.6 to 1.1 eV too narrow, and can close."], "caution": "Some of these results are doubtful; see the notes after them.", "structure": {"cell": {"a": 5.166, "c": 9.114}, "sites": [["K", "1a", 0, 0, 0], ["K", "4i", 0, 0.5, 0.2394], ["Ag", "1b", 0, 0, 0.5], ["O", "2g", 0, 0, 0.2803], ["S", "1c", 0.5, 0.5, 0]], "relaxed_in": "r²SCAN+rVV10", "starting_structure": "a calculated one from the Open Quantum Materials Database"}, "values": {"host_band_gap_eV": 4.7, "stable_charges": [2, 1, 0], "further_charges_may_be_stable": true, "transition_levels": [{"charges": "+2/+1", "above_valence_band_eV": 0.2, "below_conduction_band_eV": 4.49}, {"charges": "+1/0", "above_valence_band_eV": 2.74, "below_conduction_band_eV": 1.96}]}, "ground_state": {"method": "r²SCAN+rVV10", "program": "our DFT code", "energy_above_hull_meV_per_atom": 33, "magnetic_order": "none"}, "notes_on_the_results": {"notes": ["VASP then ran DD-RSH-CAM on three of the defect's structures and on the perfect cell, with the atoms held. Those are the states that were stable in r²SCAN or might become so, and the hybrid hasn't tested any other charge. The valence-band top is the perfect cell's highest level, moved by r²SCAN's step from its k-point to the true top, and the gap of 4.7 eV is DD-RSH-CAM's by our DFT code. DD-RSH-CAM's share of exact exchange falls from 100% at short range to 34% at long range, which is the inverse of the crystal's electronic permittivity, and is half way between at 0.4 Å.", "As the Fermi level rises through the gap, the defect's charge goes from +2 to +1, then 0. (+2/+1) lies 0.20 eV above the valence-band top and 4.49 eV below the conduction-band bottom. (+1/0) lies 2.74 eV above the valence-band top and 1.96 eV below the conduction-band bottom. No negative state was found to be stable in the gap.", "Counting from the valence-band top, the study from r²SCAN+rVV10's energies, in HSE06's gap of 2.9 eV, has (+1/0) at 1.30 eV. That puts (+1/0) 1.63 eV below HSE06's conduction-band bottom.", "At a charge of +2, its nearest Ag (at first 2.00 Å away) moves about 0.15 Å inwards. At a charge of +1, with one unpaired electron and 65% of the atoms' spin on one O and one Ag, its nearest Ag (at first 2.00 Å away) moves about 0.15 Å inwards. At a charge of 0, its nearest Ag (at first 2.00 Å away) moves about 0.15 Å inwards.", "No run was made at a negative charge, since the search stops where PBEsol shows no level of the defect's own for more electrons, so such a state isn't ruled out. That near the valence-band top, and at so high a charge, (+2/+1) may not lie in the gap at all, given the error of the correction for the cell's size.", "In the study in r²SCAN, the last hole at a charge of +2 is bound hardly more deeply, if at all, than one that traps itself in the perfect crystal, which gains 0.43 eV with its self-interaction avoided. So it may belong or pass to the host, and that charge may not be stable. In our tests on nine oxides of Zn, Cd or main-group metals, DD-RSH-CAM's gap was always wider than the measured one, by 0.7 eV on average. So this gap may be too wide, and levels may lie nearer one edge or both than is given."]}, "run_times": {"this_property": ["Our DFT code, r²SCAN DFPT permittivity and Born charges with their ground state (9 atoms, 64 k-points, further k-points of its own for the field's response): 16 s on 4 vCPUs (Intel Xeon 6975P-C).", "Our DFT code, RPA@r²SCAN dielectric matrix at one q-point with its ground state (9 atoms, 4 k-points, 1,015 empty bands, 150 eV screening cutoff): 44 s on 16 vCPUs (Intel Xeon).", "Our DFT code, DD-RSH-CAM single point (9 atoms, 75 k-points): 37 s on 16 vCPUs (Intel Xeon).", "Our DFT code, DD-RSH-CAM's screened stand-in single point with band energies (9 atoms, 75 k-points, bands at 3 k-points): 75 s on 16 vCPUs (Intel Xeon).", "Our DFT code, r²SCAN single point, 2 runs (9 atoms): 5 s (75 k-points) and 7 s (150 k-points) on 4 vCPUs.", "Our DFT code, r²SCAN single point with band energies, 3 runs (9 atoms): from 5 s (75 k-points, bands at 22 k-points) to 15 s (75 k-points, bands at 45 k-points) on 4 vCPUs (Intel Xeon), summing to 34 s.", "Our DFT code, HSE06 single point with band energies (9 atoms, 75 k-points, bands at 3 k-points): 51 s on 16 vCPUs (Intel Xeon).", "Our DFT code, r²SCAN DFPT Γ-point phonons, permittivity and Born charges with their ground state (9 atoms, 64 k-points, further k-points of its own for the field's response): 59 s on 4 vCPUs (Intel Xeon Platinum 8488C).", "pydefect, finite-size charge corrections, 7 runs: 2 to 3 s each on 4 vCPUs, summing to 15 s.", "Its runs, timed or not, include those on the perfect crystal, and the semilocal search for the defect's structures."]}}